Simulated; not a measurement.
{"formula": "Ge2ICl3", "space_group": "C2/m", "property": "electric field gradients and quadrupole couplings", "method": {"name": "r²SCAN+rVV10", "program": "dft", "known_error": "In our tests on 74 crystals, 83 quadrupole couplings of various elements lay typically 10% from the measured ones, and within 25% four times in five, though small ones can be far off."}, "notes": ["The gradients are for atoms at rest. Vzz is the tensor's principal value of largest size. A coupling is the size of eQVzz/h, for the isotope's tabulated quadrupole moment Q (Stone, IAEA, INDC(NDS)-0833, 2021). A site's number counts its element's sites in the structure's order.", "Spin–orbit coupling is left out, which can move the gradients at and beside I. In our tests it moved some heavy elements' by next to nothing, and Bi's in Bi₂Se₃ by over half.", "The remaining notes are on the crystal's structure and ground state.", "The gap of a halide in r²SCAN+rVV10 is typically 25 to 35% too narrow, by our tests."], "caution": "The crystal's structure or ground state is in some doubt; see the notes after the results.", "values": {"sites": {"Ge1": {"Vzz_1e21_V_per_m2": -6.02, "asymmetry": 0.12, "isotope": "73Ge", "quadrupole_coupling_size_MHz": 28.5, "highest_NQR_line_MHz": 4.75}, "Ge2": {"Vzz_1e21_V_per_m2": -7.48, "asymmetry": 0.25, "isotope": "73Ge", "quadrupole_coupling_size_MHz": 35.4, "highest_NQR_line_MHz": 5.87}, "I": {"Vzz_1e21_V_per_m2": -33.9, "asymmetry": 0.03, "isotope": "127I", "quadrupole_coupling_size_MHz": 564, "highest_NQR_line_MHz": 169}, "Cl1": {"Vzz_1e21_V_per_m2": 9.71, "asymmetry": 0.2, "Vzz_axis": "towards a neighbouring Ge", "isotope": "35Cl", "quadrupole_coupling_size_MHz": 19.2, "highest_NQR_line_MHz": 9.65}, "Cl2": {"Vzz_1e21_V_per_m2": 12.2, "asymmetry": 0.08, "Vzz_axis": "towards a neighbouring Ge", "isotope": "35Cl", "quadrupole_coupling_size_MHz": 24.1, "highest_NQR_line_MHz": 12.1}, "Cl3": {"Vzz_1e21_V_per_m2": -10.4, "asymmetry": 0.75, "Vzz_axis": "at 88° to its shortest bond (to Ge)", "isotope": "35Cl", "quadrupole_coupling_size_MHz": 20.6, "highest_NQR_line_MHz": 11.2}}}, "structure": {"cell": {"a": 17.496, "b": 3.964, "c": 15.041, "beta": 136.38}, "sites": [["Ge", "4i", 0.2556, 0, 0.3893], ["Ge", "4i", 0.2208, 0, 0.8654], ["I", "4i", 0.3765, 0, 0.8069], ["Cl", "4i", 0.1316, 0, 0.9312], ["Cl", "4i", 0.1336, 0, 0.4074], ["Cl", "4i", 0.3924, 0, 0.2881]], "relaxed_in": "r²SCAN+rVV10", "starting_structure": "a calculated one from the Alexandria database"}, "ground_state": {"method": "r²SCAN+rVV10", "program": "dft", "energy_above_hull_meV_per_atom": 62, "magnetic_order": "none"}, "notes_on_the_results": {"notes": ["By Löwdin's projections, Cl1's p orbital along the axis of Vzz holds 1.66 electrons, and the two across it 1.85 each on average; Cl2's p orbital along the axis of Vzz holds 1.61 electrons, and the two across it 1.85 each on average; Cl3's p orbital along the axis of Vzz holds 1.93 electrons, and the two across it 1.72 each on average. These counts move charge from anions to cations, so they compare only between sites with like neighbours, and to about 0.03 electron. In our tests such counts followed large changes of a gradient, but not always those of about 10%.", "The remaining notes are on the crystal's structure and ground state.", "The crystal's relaxation moved far from the starting structure."]}, "run_times": {"this_property": ["r²SCAN+rVV10 single point with electric field gradients (12 atoms, 120 k-points): 13 s on 16 vCPUs (Intel Xeon).", "r²SCAN+rVV10 single point (12 atoms, 120 k-points): 12 s on 16 vCPUs (Intel Xeon).", "Together these used 6.7 vCPU-minutes."]}}